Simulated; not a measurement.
{"pair": "Mn–Zn", "atomic_numbers": [25, 30], "series": ["Short-range repulsion between Mn and another atom", "Short-range repulsion between Zn and another atom"], "about": "The energy of two neutral atoms as they're pushed together, over that of the separate atoms in the same method. It sets how an ion scatters and slows in plasma etching, sputtering and implantation. Each value is that of the lowest electronic state found with the nuclei at rest. A real collision can be too fast to stay in that state, and can eject electrons, and in a solid the neighbours change the last few eV.", "method": "All-electron calculations in PySCF, spin-unrestricted, with scalar relativity (spin-free X2C), Gaussian nuclei, density fitting and no spin–orbit coupling. The basis is Dyall's uncontracted all-electron triple-zeta one, to which we added even-tempered diffuse functions, and d and f functions in its gaps. It has no counterpoise correction. Of the functionals, r²SCAN is the main one, and only ωB97M-V has a term for dispersion.", "search": "At each distance r²SCAN searched the spins and the numbers of filled σ, π, δ and φ orbitals, in the like double-zeta basis, with real orbitals and the symmetry C2v. It moved one electron at a time, tried the neighbouring distances' configurations and orbitals, and tried opposite spins on the two atoms. The other methods ranked up to twelve of its configurations within 2 eV of its lowest, in that basis. Its own lowest few and each of theirs were then run in the triple-zeta basis, where each method gives its lowest. They all start from r²SCAN's orbitals, so they can miss a state that it puts higher or lacks, as where Hartree–Fock would part the two spins further, or slide into another of the same symmetry. No solution's stability was tested, so one may be a saddle point, and too high. For each free atom, up to eight within 2 eV were run in every method. A d-block atom was also run from every high-spin filling of its s and d orbitals, and of their hybrids. Under about 100 eV, Hartree–Fock then made a like search of its own for the pair, and gives the lower of its two results. MP2 and CCSD(T) weren't run on that search's states.", "correlated_methods": "CCSD(T) is unrestricted MP2 in the triple-zeta basis, plus the difference between CCSD(T) and MP2 in the double-zeta one, without its highest empty orbitals. For the pair it's the lowest over the configurations that are lowest in r²SCAN, ωB97M-V or MP2. A run with an amplitude over 0.6 has broken down, and isn't counted, for the pair or for an atom. CCSD(T) also needs the same Hartree–Fock determinant in both bases. So under 100 eV it isn't given where a jump in the difference between their MP2 correlation energies suggests otherwise, as at about 0.2% of points. MP2 and CCSD(T) correlate the outer 35 of the 55 electrons, and are given only at distances where a gap still lies between those and the rest. In MP2 tests of four heavy pairs that freeze shallow shells, that raised the repulsion by up to 4% at 20 to 110 eV, and by up to 16% at a few eV.", "formulas": "ZBL, Kr–C and Molière aren't calculations of this pair. They're the general screened Coulomb formulas that simulators of sputtering and implantation use, with the last two on Firsov's screening length, as in SDTrimSP's manual (Mutzke et al., report IPP 2019-02).", "numerical_checks": "A sample of 89 pairs was searched again, about twice as widely. Atoms with open d shells are the hardest to search, and there is one such atom in 39 of those pairs, and two in 14. Of the sample's 1845 distances, the second search was over 0.05 eV lower at 5 (at worst by 0.08 eV, for Mg–La at 2.2 Å, or 4% of its energy of 2.11 eV), and the first at 4 (at worst by 0.12 eV, for Br–Zr at 2 Å, or 7.1% of its energy of -1.67 eV). At 24 test geometries of 12 pairs, a much finer grid, exact integrals on the same density, and dropping fewer nearly dependent functions each moved r²SCAN's repulsion by at most 0.004 eV, and at most 0.7%.", "lab_check": "This sort of pair hasn't been checked against measurements, which we have only for pairs of noble gases. Pairs of noble gases missed our check against 26 curves of 14 pairs, which were fitted to the scattering of fast beams between 1954 and 1974, and mostly come from one review (Leonas, Sov. Phys. Usp. 15, 266 (1973)). At the middles of those curves, from 0.4 to 78 eV, r²SCAN's closest approach is off by a mean 5.4% (the mark was 5%, the signed mean is +3.7% and the worst 13%), CCSD(T)'s by 5.4% and the ZBL formula's by 9.7%. In its changes between pairs, of a mean 0.61 Å, r²SCAN is off by 21% (the mark was a third), with the right sign in 219 of the 222 over 0.1 Å.", "doubts": ["Some of these results are doubtful; see the notes after them."], "free_atoms_in_r²SCAN": {"Mn": {"spin": 5, "highest_filled_level_eV": -4.55}, "Zn": {"spin": 0, "highest_filled_level_eV": -6.22}}, "energies_eV": [{"distance_Å": 0.25, "r²SCAN": 8031.2, "LDA": 8013.6, "PBE0": 8027.5, "ωB97M-V": 8031.9, "Hartree–Fock": 8036.1, "MP2": 8035.1, "CCSD(T)": 8034.6, "ZBL": 8149.3, "Kr–C": 8184.6, "Molière": 8132.5}, {"distance_Å": 0.3, "r²SCAN": 5200.3, "LDA": 5185.1, "PBE0": 5197.8, "ωB97M-V": 5201.4, "Hartree–Fock": 5206.7, "MP2": 5203.5, "CCSD(T)": 5203.2, "ZBL": 5310.2, "Kr–C": 5385.8, "Molière": 5522.0}, {"distance_Å": 0.35, "r²SCAN": 3558.7, "LDA": 3546.1, "PBE0": 3556.7, "ωB97M-V": 3560.0, "Hartree–Fock": 3564.5, "MP2": 3562.5, "CCSD(T)": 3562.1, "ZBL": 3609.9, "Kr–C": 3689.2, "Molière": 3924.9}, {"distance_Å": 0.4, "r²SCAN": 2495.7, "LDA": 2485.8, "PBE0": 2494.3, "ωB97M-V": 2496.9, "Hartree–Fock": 2500.2, "MP2": 2498.7, "CCSD(T)": 2498.5, "ZBL": 2536.5, "Kr–C": 2605.3, "Molière": 2882.0}, {"distance_Å": 0.45, "r²SCAN": 1715.5, "LDA": 1708.1, "PBE0": 1714.3, "ωB97M-V": 1716.5, "Hartree–Fock": 1717.4, "MP2": 1717.4, "CCSD(T)": 1716.8, "ZBL": 1830.4, "Kr–C": 1885.2, "Molière": 2166.8}, {"distance_Å": 0.5, "r²SCAN": 1203.4, "LDA": 1197.3, "PBE0": 1202.6, "ωB97M-V": 1204.5, "Hartree–Fock": 1205.0, "MP2": 1204.8, "CCSD(T)": 1204.4, "ZBL": 1350.1, "Kr–C": 1392.0, "Molière": 1657.9}, {"distance_Å": 0.6, "r²SCAN": 634.7, "LDA": 630.8, "PBE0": 634.6, "ωB97M-V": 636.0, "Hartree–Fock": 636.0, "MP2": 635.8, "CCSD(T)": 635.8, "ZBL": 773.3, "Kr–C": 796.8, "Molière": 1007.2}, {"distance_Å": 0.7, "r²SCAN": 365.2, "LDA": 362.3, "PBE0": 365.4, "ωB97M-V": 366.7, "Hartree–Fock": 367.8, "MP2": 366.1, "CCSD(T)": 366.5, "ZBL": 466.7, "Kr–C": 480.0, "Molière": 633.0}, {"distance_Å": 0.8, "r²SCAN": 223.0, "LDA": 220.4, "PBE0": 223.6, "ωB97M-V": 224.6, "Hartree–Fock": 227.5, "MP2": 223.7, "CCSD(T)": 224.7, "ZBL": 292.7, "Kr–C": 300.6, "Molière": 407.0}, {"distance_Å": 0.9, "r²SCAN": 139.8, "LDA": 137.0, "PBE0": 140.7, "ωB97M-V": 141.5, "Hartree–Fock": 146.5, "MP2": 140.2, "CCSD(T)": 142.0, "ZBL": 189.1, "Kr–C": 193.9, "Molière": 266.1}, {"distance_Å": 1.0, "r²SCAN": 88.47, "LDA": 85.51, "PBE0": 89.61, "ωB97M-V": 90.08, "Hartree–Fock": 96.32, "MP2": 87.51, "CCSD(T)": 90.61, "ZBL": 125.2, "Kr–C": 128.0, "Molière": 176.2}, {"distance_Å": 1.1, "r²SCAN": 56.68, "LDA": 54.25, "PBE0": 58.02, "ωB97M-V": 58.45, "Hartree–Fock": 63.89, "MP2": 56.51, "CCSD(T)": 59.05, "ZBL": 84.65, "Kr–C": 85.98, "Molière": 117.9}, {"distance_Å": 1.2, "r²SCAN": 36.97, "LDA": 34.81, "PBE0": 38.3, "ωB97M-V": 38.61, "Hartree–Fock": 42.97, "MP2": 38.79, "CCSD(T)": 39.25, "ZBL": 58.26, "Kr–C": 58.56, "Molière": 79.52}, {"distance_Å": 1.3, "r²SCAN": 24.4, "LDA": 22.7, "PBE0": 25.63, "ωB97M-V": 26.18, "Hartree–Fock": 29.04, "MP2": 26.83, "CCSD(T)": 26.54, "ZBL": 40.75, "Kr–C": 40.32, "Molière": 54.02}, {"distance_Å": 1.4, "r²SCAN": 16.11, "LDA": 14.62, "PBE0": 17.21, "ωB97M-V": 17.72, "Hartree–Fock": 20.17, "MP2": 18.38, "CCSD(T)": 18.06, "ZBL": 28.93, "Kr–C": 28.0, "Molière": 36.91}, {"distance_Å": 1.5, "r²SCAN": 10.83, "LDA": 9.506, "PBE0": 11.76, "ωB97M-V": 12.31, "Hartree–Fock": 14.31, "MP2": 12.72, "CCSD(T)": 12.57, "ZBL": 20.83, "Kr–C": 19.58, "Molière": 25.36}, {"distance_Å": 1.6, "r²SCAN": 7.205, "LDA": 6.243, "PBE0": 8.06, "ωB97M-V": 8.607, "Hartree–Fock": 10.32, "MP2": 8.764, "CCSD(T)": 8.866, "ZBL": 15.18, "Kr–C": 13.78, "Molière": 17.49}, {"distance_Å": 1.8, "r²SCAN": 3.141, "LDA": 2.472, "PBE0": 3.878, "ωB97M-V": 4.43, "Hartree–Fock": 5.561, "MP2": 4.808, "CCSD(T)": 4.691, "ZBL": 8.344, "Kr–C": 6.912, "Molière": 8.422}, {"distance_Å": 2.0, "r²SCAN": 1.334, "LDA": 0.816, "PBE0": 1.98, "ωB97M-V": 2.41, "Hartree–Fock": 3.135, "MP2": 2.693, "CCSD(T)": 2.519, "ZBL": 4.768, "Kr–C": 3.518, "Molière": 4.105}, {"distance_Å": 2.2, "r²SCAN": 0.603, "LDA": 0.178, "PBE0": 1.076, "ωB97M-V": 1.256, "Hartree–Fock": 1.904, "MP2": 1.511, "CCSD(T)": 1.3, "ZBL": 2.813, "Kr–C": 1.81, "Molière": 2.021}, {"distance_Å": 2.4, "r²SCAN": 0.252, "LDA": -0.182, "PBE0": 0.469, "ωB97M-V": 0.635, "Hartree–Fock": 1.193, "MP2": 0.536, "CCSD(T)": 0.631, "ZBL": 1.702, "Kr–C": 0.94, "Molière": 1.004}, {"distance_Å": 2.6, "r²SCAN": 0.008, "LDA": -0.317, "PBE0": 0.154, "ωB97M-V": 0.302, "Hartree–Fock": 0.723, "MP2": 0.222, "CCSD(T)": 0.301, "ZBL": 1.051, "Kr–C": 0.491, "Molière": 0.502}, {"distance_Å": 2.8, "r²SCAN": -0.1, "LDA": -0.345, "PBE0": 0.0, "ωB97M-V": 0.126, "Hartree–Fock": 0.466, "MP2": 0.071, "CCSD(T)": 0.134, "ZBL": 0.659, "Kr–C": 0.258, "Molière": 0.252}], "closest_approach": {"about": "The turning point of a head-on collision with that energy in the centre-of-mass frame, by interpolating each method's energies.", "values": [{"energy_eV": 1, "distance_Å": {"r²SCAN": 2.072, "LDA": 1.965, "PBE0": 2.22, "ωB97M-V": 2.268, "Hartree–Fock": 2.47, "MP2": 2.286, "CCSD(T)": 2.274, "ZBL": 2.621, "Kr–C": 2.381, "Molière": 2.401}, "formulas'_errors_in_%_of_r²SCAN's_distance": {"ZBL": 26.5, "Kr–C": 14.9, "Molière": 15.9}, "of_the_methods_but_Hartree–Fock": {"spread_in_%_of_r²SCAN's_distance": 15.5, "against_ZBL": "all stop the atoms closer together"}}, {"energy_eV": 3, "distance_Å": {"r²SCAN": 1.811, "LDA": 1.76, "PBE0": 1.874, "ωB97M-V": 1.928, "Hartree–Fock": 2.017, "MP2": 1.963, "CCSD(T)": 1.944, "ZBL": 2.175, "Kr–C": 2.048, "Molière": 2.088}, "formulas'_errors_in_%_of_r²SCAN's_distance": {"ZBL": 20.1, "Kr–C": 13.1, "Molière": 15.3}, "of_the_methods_but_Hartree–Fock": {"spread_in_%_of_r²SCAN's_distance": 11.2, "against_ZBL": "all stop the atoms closer together"}}, {"energy_eV": 10, "distance_Å": {"r²SCAN": 1.52, "LDA": 1.488, "PBE0": 1.543, "ωB97M-V": 1.558, "Hartree–Fock": 1.61, "MP2": 1.563, "CCSD(T)": 1.565, "ZBL": 1.738, "Kr–C": 1.692, "Molière": 1.753}, "formulas'_errors_in_%_of_r²SCAN's_distance": {"ZBL": 14.4, "Kr–C": 11.4, "Molière": 15.3}, "of_the_methods_but_Hartree–Fock": {"spread_in_%_of_r²SCAN's_distance": 5.1, "against_ZBL": "all stop the atoms closer together"}}, {"energy_eV": 30, "distance_Å": {"r²SCAN": 1.25, "LDA": 1.235, "PBE0": 1.261, "ωB97M-V": 1.265, "Hartree–Fock": 1.291, "MP2": 1.27, "CCSD(T)": 1.268, "ZBL": 1.389, "Kr–C": 1.381, "Molière": 1.455}, "formulas'_errors_in_%_of_r²SCAN's_distance": {"ZBL": 11.1, "Kr–C": 10.5, "Molière": 16.4}, "of_the_methods_but_Hartree–Fock": {"spread_in_%_of_r²SCAN's_distance": 2.8, "against_ZBL": "all stop the atoms closer together"}}, {"energy_eV": 100, "distance_Å": {"r²SCAN": 0.973, "LDA": 0.966, "PBE0": 0.975, "ωB97M-V": 0.976, "Hartree–Fock": 0.991, "MP2": 0.971, "CCSD(T)": 0.978, "ZBL": 1.057, "Kr–C": 1.062, "Molière": 1.142}, "formulas'_errors_in_%_of_r²SCAN's_distance": {"ZBL": 8.6, "Kr–C": 9.1, "Molière": 17.3}, "of_the_methods_but_Hartree–Fock": {"spread_in_%_of_r²SCAN's_distance": 1.2, "against_ZBL": "all stop the atoms closer together"}}, {"energy_eV": 300, "distance_Å": {"r²SCAN": 0.739, "LDA": 0.737, "PBE0": 0.739, "ωB97M-V": 0.74, "Hartree–Fock": 0.741, "MP2": 0.739, "CCSD(T)": 0.74, "ZBL": 0.795, "Kr–C": 0.8, "Molière": 0.871}, "formulas'_errors_in_%_of_r²SCAN's_distance": {"ZBL": 7.5, "Kr–C": 8.3, "Molière": 18.0}, "of_the_methods_but_Hartree–Fock": {"spread_in_%_of_r²SCAN's_distance": 0.4, "against_ZBL": "all stop the atoms closer together"}}, {"energy_eV": 1000, "distance_Å": {"r²SCAN": 0.527, "LDA": 0.527, "PBE0": 0.527, "ωB97M-V": 0.528, "Hartree–Fock": 0.528, "MP2": 0.528, "CCSD(T)": 0.528, "ZBL": 0.553, "Kr–C": 0.558, "Molière": 0.602}, "formulas'_errors_in_%_of_r²SCAN's_distance": {"ZBL": 4.7, "Kr–C": 5.8, "Molière": 14.0}, "of_the_methods_but_Hartree–Fock": {"spread_in_%_of_r²SCAN's_distance": 0.2, "against_ZBL": "all stop the atoms closer together"}}, {"energy_eV": 3000, "distance_Å": {"r²SCAN": 0.374, "LDA": 0.3735, "PBE0": 0.374, "ωB97M-V": 0.3741, "Hartree–Fock": 0.3743, "MP2": 0.3742, "CCSD(T)": 0.3742, "ZBL": 0.3757, "Kr–C": 0.3793, "Molière": 0.3933}, "formulas'_errors_in_%_of_r²SCAN's_distance": {"ZBL": 0.4, "Kr–C": 1.4, "Molière": 5.1}, "of_the_methods_but_Hartree–Fock": {"spread_in_%_of_r²SCAN's_distance": 0.2, "against_ZBL": "all stop the atoms closer together"}}]}, "momentum_transfer_cross_section": {"about": "The classical scattering integral of 1 − cos θ over the impact area, at that energy in the centre-of-mass frame, by our own quadrature. A calculated curve counts only where it's positive, so the pair's attraction is left out. The nuclear stopping is the energy that the moving atom loses to one at rest, integrated over the impact area, and so is that area times half its loss in a head-on collision. It's for the elements' mean masses, and leaves out electronic stopping.", "values": [{"energy_eV": 100, "area_Å²": {"r²SCAN": 3.48, "LDA": 3.42, "PBE0": 3.5, "ωB97M-V": 3.51, "Hartree–Fock": 3.64, "MP2": 3.47, "CCSD(T)": 3.52, "ZBL": 4.15, "Kr–C": 4.18, "Molière": 4.76}, "formulas'_errors_in_%_of_r²SCAN's_area": {"ZBL": 19.4, "Kr–C": 20.2, "Molière": 37.0}, "nuclear_stopping": {"Mn on Zn": {"energy_in_the_laboratory_eV": 184, "eV_Å²": {"r²SCAN": 318.0, "ZBL": 379.0}}, "Zn on Mn": {"energy_in_the_laboratory_eV": 219, "eV_Å²": {"r²SCAN": 378.0, "ZBL": 451.0}}}}, {"energy_eV": 300, "area_Å²": {"r²SCAN": 2.09, "LDA": 2.07, "PBE0": 2.09, "ωB97M-V": 2.09, "Hartree–Fock": 2.12, "MP2": 2.08, "CCSD(T)": 2.09, "ZBL": 2.42, "Kr–C": 2.46, "Molière": 2.89}, "formulas'_errors_in_%_of_r²SCAN's_area": {"ZBL": 16.0, "Kr–C": 17.8, "Molière": 38.6}, "nuclear_stopping": {"Mn on Zn": {"energy_in_the_laboratory_eV": 552, "eV_Å²": {"r²SCAN": 572.0, "ZBL": 663.0}}, "Zn on Mn": {"energy_in_the_laboratory_eV": 657, "eV_Å²": {"r²SCAN": 680.0, "ZBL": 789.0}}}}, {"energy_eV": 1000, "area_Å²": {"r²SCAN": 1.08, "LDA": 1.08, "PBE0": 1.08, "ωB97M-V": 1.08, "Hartree–Fock": 1.08, "MP2": 1.08, "CCSD(T)": 1.08, "ZBL": 1.22, "Kr–C": 1.25, "Molière": 1.47}, "formulas'_errors_in_%_of_r²SCAN's_area": {"ZBL": 12.8, "Kr–C": 14.9, "Molière": 35.8}, "nuclear_stopping": {"Mn on Zn": {"energy_in_the_laboratory_eV": 1840, "eV_Å²": {"r²SCAN": 990.0, "ZBL": 1120.0}}, "Zn on Mn": {"energy_in_the_laboratory_eV": 2190, "eV_Å²": {"r²SCAN": 1180.0, "ZBL": 1330.0}}}}, {"energy_eV": 3000, "area_Å²": {"r²SCAN": 0.569, "LDA": 0.568, "PBE0": 0.568, "ωB97M-V": 0.569, "Hartree–Fock": 0.569, "MP2": 0.569, "CCSD(T)": 0.569, "ZBL": 0.594, "Kr–C": 0.606, "Molière": 0.681}, "formulas'_errors_in_%_of_r²SCAN's_area": {"ZBL": 4.4, "Kr–C": 6.6, "Molière": 19.7}, "nuclear_stopping": {"Mn on Zn": {"energy_in_the_laboratory_eV": 5521, "eV_Å²": {"r²SCAN": 1560.0, "ZBL": 1630.0}}, "Zn on Mn": {"energy_in_the_laboratory_eV": 6570, "eV_Å²": {"r²SCAN": 1850.0, "ZBL": 1940.0}}}}]}, "electronic_states": {"about": "In r²SCAN. The screening is the energy as a share of the bare nuclei's repulsion. The spin is the excess of electrons with one spin over those with the other, or 2S. Where S² is well over S(S + 1), the determinant mixes several spin states, and its spin needn't be the true ground state's. Other methods' spins are given where their lowest configuration's differs. A dipole is positive if the second atom's end is. The next configuration's energy is over the lowest's, and is given only where one that was run lies within 1 eV. It has to differ in its numbers of σ, π, δ or φ electrons, or of doubly filled orbitals.", "values": [{"distance_Å": 0.25, "screening": 0.186, "electrons": "23 σ, 24 π, 8 δ", "spin": 1, "S²": 0.75, "highest_filled_level_eV": -6.66, "dipole_D": -1.26, "starts_tried": 6}, {"distance_Å": 0.3, "screening": 0.144, "electrons": "23 σ, 24 π, 8 δ", "spin": 1, "S²": 0.76, "highest_filled_level_eV": -4.27, "dipole_D": -0.46, "next_configuration_eV": 0.06, "starts_tried": 11}, {"distance_Å": 0.35, "screening": 0.115, "electrons": "23 σ, 24 π, 8 δ", "spin": 1, "S²": 0.76, "highest_filled_level_eV": -4.89, "dipole_D": -2.24, "starts_tried": 9}, {"distance_Å": 0.4, "screening": 0.0924, "electrons": "24 σ, 24 π, 7 δ", "spin": 1, "S²": 0.75, "highest_filled_level_eV": -4.34, "dipole_D": -2.75, "spin_in_other_methods": {"Hartree–Fock": 3}, "next_configuration_eV": 0.8, "starts_tried": 17}, {"distance_Å": 0.45, "screening": 0.0715, "electrons": "24 σ, 24 π, 7 δ", "spin": 1, "S²": 0.75, "highest_filled_level_eV": -5.35, "dipole_D": -2.77, "next_configuration_eV": 0.73, "starts_tried": 17}, {"distance_Å": 0.5, "screening": 0.0557, "electrons": "24 σ, 23 π, 8 δ", "spin": 1, "S²": 0.91, "highest_filled_level_eV": -4.21, "dipole_D": -2.37, "next_configuration_eV": 0.27, "starts_tried": 17}, {"distance_Å": 0.6, "screening": 0.0353, "electrons": "25 σ, 22 π, 8 δ", "spin": 3, "S²": 3.76, "highest_filled_level_eV": -4.32, "dipole_D": -0.27, "spin_in_other_methods": {"LDA": 1, "PBE0": 1, "ωB97M-V": 1}, "next_configuration_eV": 0.03, "starts_tried": 16}, {"distance_Å": 0.7, "screening": 0.0237, "electrons": "25 σ, 22 π, 8 δ", "spin": 3, "S²": 3.76, "highest_filled_level_eV": -4.44, "dipole_D": -0.39, "spin_in_other_methods": {"ωB97M-V": 1}, "next_configuration_eV": 0.16, "starts_tried": 11}, {"distance_Å": 0.8, "screening": 0.0165, "electrons": "25 σ, 22 π, 8 δ", "spin": 3, "S²": 3.76, "highest_filled_level_eV": -4.57, "dipole_D": -0.7, "next_configuration_eV": 0.28, "starts_tried": 12}, {"distance_Å": 0.9, "screening": 0.0117, "electrons": "25 σ, 22 π, 8 δ", "spin": 3, "S²": 3.75, "highest_filled_level_eV": -4.39, "dipole_D": -0.72, "spin_in_other_methods": {"LDA": 1, "MP2": 1}, "next_configuration_eV": 0.07, "starts_tried": 18}, {"distance_Å": 1.0, "screening": 0.00819, "electrons": "24 σ, 23 π, 8 δ", "spin": 1, "S²": 0.78, "highest_filled_level_eV": -3.56, "dipole_D": -4.51, "next_configuration_eV": 0.23, "starts_tried": 19}, {"distance_Å": 1.1, "screening": 0.00577, "electrons": "24 σ, 24 π, 7 δ", "spin": 1, "S²": 1.2, "highest_filled_level_eV": -3.95, "dipole_D": -4.01, "next_configuration_eV": 0.37, "starts_tried": 21}, {"distance_Å": 1.2, "screening": 0.00411, "electrons": "24 σ, 24 π, 7 δ", "spin": 1, "S²": 1.0, "highest_filled_level_eV": -3.81, "dipole_D": -3.7, "spin_in_other_methods": {"Hartree–Fock": 7, "MP2": 3}, "next_configuration_eV": 0.4, "starts_tried": 24}, {"distance_Å": 1.3, "screening": 0.00294, "electrons": "25 σ, 24 π, 6 δ", "spin": 3, "S²": 4.27, "highest_filled_level_eV": -3.78, "dipole_D": -3.13, "spin_in_other_methods": {"Hartree–Fock": 7}, "next_configuration_eV": 0.45, "starts_tried": 17}, {"distance_Å": 1.4, "screening": 0.00209, "electrons": "25 σ, 24 π, 6 δ", "spin": 3, "S²": 4.32, "highest_filled_level_eV": -3.54, "dipole_D": -3.14, "spin_in_other_methods": {"Hartree–Fock": 7, "MP2": 5}, "next_configuration_eV": 0.23, "starts_tried": 21}, {"distance_Å": 1.5, "screening": 0.0015, "electrons": "25 σ, 24 π, 6 δ", "spin": 3, "S²": 4.33, "highest_filled_level_eV": -3.4, "dipole_D": -3.04, "spin_in_other_methods": {"PBE0": 5, "ωB97M-V": 5, "Hartree–Fock": 7, "MP2": 5, "CCSD(T)": 5}, "next_configuration_eV": 0.01, "starts_tried": 20}, {"distance_Å": 1.6, "screening": 0.00107, "electrons": "26 σ, 23 π, 6 δ", "spin": 5, "S²": 8.94, "highest_filled_level_eV": -4.1, "dipole_D": -0.59, "spin_in_other_methods": {"LDA": 3, "Hartree–Fock": 7}, "next_configuration_eV": 0.23, "starts_tried": 19}, {"distance_Å": 1.8, "screening": 0.000524, "electrons": "26 σ, 23 π, 6 δ", "spin": 5, "S²": 8.98, "highest_filled_level_eV": -3.78, "dipole_D": -0.68, "spin_in_other_methods": {"Hartree–Fock": 7}, "next_configuration_eV": 0.65, "starts_tried": 17}, {"distance_Å": 2.0, "screening": 0.000247, "electrons": "26 σ, 23 π, 6 δ", "spin": 5, "S²": 9.03, "highest_filled_level_eV": -3.44, "dipole_D": -0.76, "spin_in_other_methods": {"Hartree–Fock": 7}, "next_configuration_eV": 0.41, "starts_tried": 17}, {"distance_Å": 2.2, "screening": 0.000123, "electrons": "26 σ, 23 π, 6 δ", "spin": 5, "S²": 9.07, "highest_filled_level_eV": -3.16, "dipole_D": -0.83, "spin_in_other_methods": {"Hartree–Fock": 7}, "next_configuration_eV": 0.15, "starts_tried": 19}, {"distance_Å": 2.4, "screening": 5.61e-05, "electrons": "27 σ, 22 π, 6 δ", "spin": 5, "S²": 8.79, "highest_filled_level_eV": -3.82, "dipole_D": 0.84, "next_configuration_eV": 0.14, "starts_tried": 19}, {"distance_Å": 2.6, "screening": 1.85e-06, "electrons": "27 σ, 22 π, 6 δ", "spin": 5, "S²": 8.78, "highest_filled_level_eV": -3.96, "dipole_D": 0.53, "next_configuration_eV": 0.42, "starts_tried": 17}, {"distance_Å": 2.8, "screening": -2.6e-05, "electrons": "27 σ, 22 π, 6 δ", "spin": 5, "S²": 8.79, "highest_filled_level_eV": -4.08, "dipole_D": 0.24, "next_configuration_eV": 0.67, "starts_tried": 19}]}, "convergence_with_the_basis": [{"distance_Å": 0.4, "r²SCAN_eV": {"double_zeta": 2540.0, "triple_zeta": 2495.7, "quadruple_zeta": 2493.1}, "triple_over_quadruple_in_%": 0.1}, {"distance_Å": 0.7, "r²SCAN_eV": {"double_zeta": 372.7, "triple_zeta": 365.2, "quadruple_zeta": 364.5}, "triple_over_quadruple_in_%": 0.2}, {"distance_Å": 1.3, "r²SCAN_eV": {"double_zeta": 24.62, "triple_zeta": 24.4, "quadruple_zeta": 24.38}, "triple_over_quadruple_in_%": 0.1}, {"distance_Å": 1.8, "r²SCAN_eV": {"double_zeta": 3.178, "triple_zeta": 3.141, "quadruple_zeta": 3.13}, "triple_over_quadruple_in_%": 0.4}], "against_VASP": {"about": "How close VASP's PAW files can come. These are other runs than those above: r²SCAN without spin and with Fermi smearing of 0.3 eV, for the pair and its atoms, so that both codes treat spin and occupations alike. The values are free energies. VASP had its PBE-made files, a cubic box of 11 Å and the stated cutoff. Its error is against PySCF with all electrons, and includes those of its frozen cores, its overlapping spheres, its cutoff and its box, and that of PySCF's basis. The box's reached 3.5% in tests with Cs, at 3 eV. VASP's error is given as a percentage only where the all-electron repulsion is over 3 eV. A null is a run that didn't converge or finish, as VASP's may not where its spheres overlap far.", "values": [{"distance_Å": 0.9, "all_electrons_eV": 134.8, "VASP_eV": {"Mn and Zn at 400 eV": 99.77, "Mn_pv and Zn at 400 eV": 140.2, "Mn_sv_GW and Zn_sv_GW at 900 eV": 182.7}, "error_in_%": {"Mn and Zn at 400 eV": -26.0, "Mn_pv and Zn at 400 eV": 4.0, "Mn_sv_GW and Zn_sv_GW at 900 eV": 35.5}}, {"distance_Å": 1.0, "all_electrons_eV": 83.38, "VASP_eV": {"Mn and Zn at 400 eV": 60.28, "Mn_pv and Zn at 400 eV": 82.04, "Mn_sv_GW and Zn_sv_GW at 900 eV": 99.28}, "error_in_%": {"Mn and Zn at 400 eV": -27.7, "Mn_pv and Zn at 400 eV": -1.6, "Mn_sv_GW and Zn_sv_GW at 900 eV": 19.1}}, {"distance_Å": 1.1, "all_electrons_eV": 51.84, "VASP_eV": {"Mn and Zn at 400 eV": 37.38, "Mn_pv and Zn at 400 eV": 49.52, "Mn_sv_GW and Zn_sv_GW at 900 eV": 56.31}, "error_in_%": {"Mn and Zn at 400 eV": -27.9, "Mn_pv and Zn at 400 eV": -4.5, "Mn_sv_GW and Zn_sv_GW at 900 eV": 8.6}}, {"distance_Å": 1.2, "all_electrons_eV": 32.45, "VASP_eV": {"Mn and Zn at 400 eV": 23.99, "Mn_pv and Zn at 400 eV": 31.02, "Mn_sv_GW and Zn_sv_GW at 900 eV": 33.59}, "error_in_%": {"Mn and Zn at 400 eV": -26.1, "Mn_pv and Zn at 400 eV": -4.4, "Mn_sv_GW and Zn_sv_GW at 900 eV": 3.5}}, {"distance_Å": 1.3, "all_electrons_eV": 20.45, "VASP_eV": {"Mn and Zn at 400 eV": 15.87, "Mn_pv and Zn at 400 eV": 20.11, "Mn_sv_GW and Zn_sv_GW at 900 eV": 20.77}, "error_in_%": {"Mn and Zn at 400 eV": -22.4, "Mn_pv and Zn at 400 eV": -1.7, "Mn_sv_GW and Zn_sv_GW at 900 eV": 1.6}}, {"distance_Å": 1.4, "all_electrons_eV": 12.87, "VASP_eV": {"Mn and Zn at 400 eV": 10.62, "Mn_pv and Zn at 400 eV": 13.19, "Mn_sv_GW and Zn_sv_GW at 900 eV": 13.02}, "error_in_%": {"Mn and Zn at 400 eV": -17.5, "Mn_pv and Zn at 400 eV": 2.5, "Mn_sv_GW and Zn_sv_GW at 900 eV": 1.2}}, {"distance_Å": 1.5, "all_electrons_eV": 7.937, "VASP_eV": {"Mn and Zn at 400 eV": 6.999, "Mn_pv and Zn at 400 eV": 8.474, "Mn_sv_GW and Zn_sv_GW at 900 eV": 8.053}, "error_in_%": {"Mn and Zn at 400 eV": -11.8, "Mn_pv and Zn at 400 eV": 6.8, "Mn_sv_GW and Zn_sv_GW at 900 eV": 1.5}}, {"distance_Å": 1.6, "all_electrons_eV": 4.695, "VASP_eV": {"Mn and Zn at 400 eV": 4.388, "Mn_pv and Zn at 400 eV": 5.141, "Mn_sv_GW and Zn_sv_GW at 900 eV": 4.77}, "error_in_%": {"Mn and Zn at 400 eV": -6.5, "Mn_pv and Zn at 400 eV": 9.5, "Mn_sv_GW and Zn_sv_GW at 900 eV": 1.6}}, {"distance_Å": 1.8, "all_electrons_eV": 1.183, "VASP_eV": {"Mn and Zn at 400 eV": 1.201, "Mn_pv and Zn at 400 eV": 1.328, "Mn_sv_GW and Zn_sv_GW at 900 eV": 1.208}}, {"distance_Å": 2.0, "all_electrons_eV": -0.251, "VASP_eV": {"Mn and Zn at 400 eV": -0.229, "Mn_pv and Zn at 400 eV": -0.205, "Mn_sv_GW and Zn_sv_GW at 900 eV": -0.239}}, {"distance_Å": 2.2, "all_electrons_eV": -0.758, "VASP_eV": {"Mn and Zn at 400 eV": -0.748, "Mn_pv and Zn at 400 eV": -0.735, "Mn_sv_GW and Zn_sv_GW at 900 eV": -0.75}}]}, "notes_on_the_results": {"doubts": ["At 1.2, 1.8 Å a coupled-cluster amplitude is over 0.25, so one determinant describes the pair poorly, and MP2 and CCSD(T) are less sure there."]}, "run_times": ["a free atom's levels in PySCF, in r²SCAN and then Hartree–Fock, to choose its frozen core, 2 runs (1 atoms): 3 to 7 s each on 16 vCPUs (AMD EPYC).", "all-electron runs of a free atom in PySCF: a search of its configurations in r²SCAN, and then LDA, PBE0, ωB97M-V, Hartree–Fock, MP2 and CCSD(T), 2 runs (1 atoms): 18 to 37 s each on 16 vCPUs (AMD EPYC).", "all-electron runs of the pair at each distance in PySCF: a search of its configurations in r²SCAN, and then LDA, PBE0, ωB97M-V, Hartree–Fock, MP2 and CCSD(T) (2 atoms): 7,072 s on 32 vCPUs (Intel Xeon).", "a search of the pair's configurations, in all-electron Hartree–Fock in PySCF (2 atoms): 3,038 s on 16 vCPUs (Intel Xeon).", "all-electron runs of a free atom in PySCF, from each high-spin filling of its s and d orbitals: r²SCAN, LDA, PBE0, ωB97M-V, Hartree–Fock, MP2 and CCSD(T) (1 atoms): 79 s on 16 vCPUs (Intel Xeon).", "all-electron r²SCAN single points without spin in PySCF, of the pair and its atoms (2 atoms): 128 s on 16 vCPUs (AMD EPYC)."]}